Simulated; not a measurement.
{"material": "Pnnm PtGe₂(110) on Fm-3m Co(110)", "family": "joints between two conductors", "design": {"substrate": "Co Fm-3m", "film": "PtGe2", "fit": 1}, "method": "One abrupt interface between two stoichiometric slabs in vacuum, at 0 K, with the film strained to the substrate. Indices are on the axes of each space group's standard setting. Each crystal was relaxed beforehand in r²SCAN+rVV10 in VASP. The learned potential PET-MAD ranked its faces and endings, and with D3 chose the arrangement, and but for magnetic metals and some other magnets set the film's thinning and inner displacements and each slab's far face, which DFT holds as they are. r²SCAN+rVV10 in our DFT code (PAW, 480 eV, dipole correction) relaxed up to 6 Å on each side of the interface, and the same atoms of each slab alone, for up to three pairs of endings. The values are those of the pair with the highest work of separation less the cost of its two cuts, which is the potential's less what the bare slabs gain in DFT.", "check_against_measurements": {"summary": "The works were compared with published values for 30 pairs. The 6 pairs of solid elements, whose values rest on estimated surface energies, were 0.27 J/m² off (root mean square), but the 24 of a metal on a carbide, nitride or boride, mostly measured as liquid drops and then raised by 28% (the median by which the solid metals' calculated surface energies exceed their liquids' measured surface tensions), were 1.3 J/m² too high on average, and their differences hardly beat predicting none (1.15 against 1.26 J/m²). The work functions of 41 faces, nearly all of elements, were 0.31 eV off, and 0.11 eV too low on average. Works between other compounds, and the distance, are unchecked. About a fifth of the library was added after this comparison: most of its magnets, ordered alloys and semimetals, every crystal of over 24 atoms, and those with Pr, Nd or a noble gas.", "properties": {"work of separation": {"bar": "missed, with an error in a change of 1.18 J/m², against a bar of 0.45 and 1.44 for predicting no change", "least_change_taken_as_resolved": "1.45 J/m²"}, "contact potential": {"bar": "missed, with an error in a change of 0.41 eV, against a bar of 0.30 and 0.82 for predicting no change", "least_change_taken_as_resolved": "0.45 eV"}}}, "warnings": ["Nothing tests how far the two crystals would react in time, or whether this interface could be grown. Other faces, endings or oxygen contents can give very different values."], "caution": "Some of these results are doubtful; see the notes after them.", "substrate": {"formula": "Co", "space_group": "Fm-3m", "lattice_lengths_A": [3.502, 3.502, 3.502], "face": "(110)", "cells_in_the_ending": 1, "outer_planes_before_relaxing": "Co, Co at 1.2 Å, Co at 2.5 Å", "bare_work_function_eV": 4.59}, "film": {"formula": "PtGe2", "space_group": "Pnnm", "lattice_lengths_A": [5.759, 6.216, 2.939], "face": "(110)", "cells_in_the_ending": 1, "outer_planes_before_relaxing": "Ge, Ge at 1.1 Å, Pt₂ at 1.9 Å, Ge at 2.8 Å", "on_the_relaxed_bare_face": "each element's outermost atom lies at a depth of 0.0 Å for Ge and 1.3 Å for Pt", "note": "The lattice lengths are the unstrained crystal's, and the bare levels the strained film's.", "bare_work_function_eV": 4.56}, "fit": "2 cells of PtGe₂(110) on 6 of Co(110), with [001] along [1-1-1], in 52.0 Å² and 96 atoms; the film is strained by +3.2% and +1.2% in the plane and −1.3% along its normal", "values": {"work_of_separation_J_per_m2": 2.99, "shortest_distance_across_A": 2.32, "contact_potential_eV": -0.03}, "standard_errors": {}, "definitions": {"work_of_separation_J_per_m2": "The energy to part the interface into two relaxed slabs, with the film still strained.", "shortest_distance_across_A": "The shortest distance between an atom of the substrate and one of the film.", "contact_potential_eV": "The film's work function less the substrate's, on the bare faces that join."}, "search": ["the learned potential PET-MAD, with D3's dispersion, relaxed 32 placings, and has a work of separation of 3.95 J/m² for this one", "PtGe₂ ends, before relaxing and in one cell of its face, in Ge, Ge at 1.1 Å, Pt₂ at 1.9 Å, Ge at 2.8 Å", "the potential has no spin, and was given Ni in place of Co", "in the search, ferromagnetic Co kept its bulk's structure throughout"], "other_endings": [], "bonding": "shortest distance across 2.32 Å (Ge–Co, the film's atom first); contacts within 1.17 times their covalent radii and 0.7 Å of both atoms' shortest: Ge–Co 32.7 per nm² at 2.32–2.75 Å, Pt–Co 9.6 per nm² at 2.68–3.05 Å", "structure": {"cell_A": [[4.953, 3.502, 0.0], [-4.953, 7.005, 0.0], [0.0, 0.0, 38.4]], "symbols": "Co Co Co Co Co Co Co Co Co Co Co Co Co Co Co Co Co Co Co Co Co Co Co Co Co Co Co Co Co Co Co Co Co Co Co Co Co Co Co Co Co Co Co Co Co Co Co Co Co Co Co Co Co Co Co Co Co Co Co Co Ge Ge Pt Pt Ge Ge Ge Ge Pt Pt Ge Ge Ge Ge Pt Pt Ge Ge Ge Ge Pt Pt Ge Ge Ge Ge Pt Pt Ge Ge Ge Ge Pt Pt Ge Ge", "substrate_atoms": 60, "positions_from_the_learned_potential_A": [[-1.24, 5.25, 7.52], [-2.48, 3.5, 8.76], [-1.24, 5.25, 9.99], [2.48, 7.0, 11.23], [-1.24, 5.25, 12.47], [2.48, 7.0, 13.71], [-1.24, 5.25, 14.95], [-2.48, 3.5, 16.19], [-1.24, 5.25, 17.42], [2.48, 7.0, 18.66], [-1.24, 8.76, 7.52], [-2.48, 7.0, 8.76], [-1.24, 8.76, 9.99], [-2.48, 7.0, 11.23], [-1.24, 8.76, 12.47], [-2.48, 7.0, 13.71], [-1.24, 8.76, 14.95], [-2.48, 7.0, 16.19], [-1.24, 8.76, 17.42], [-2.48, 7.0, 18.66], [1.24, 1.75, 7.52], [0.0, 0.0, 8.76], [1.24, 1.75, 9.99], [0.0, 0.0, 11.23], [1.24, 1.75, 12.47], [0.0, 0.0, 13.71], [1.24, 1.75, 14.95], [0.0, 0.0, 16.19], [1.24, 1.75, 17.42], [0.0, 0.0, 18.66], [1.24, 5.25, 7.52], [0.0, 3.5, 8.76], [1.24, 5.25, 9.99], [-0.0, 3.5, 11.23], [1.24, 5.25, 12.47], [-0.0, 3.5, 13.71], [1.24, 5.25, 14.95], [-0.0, 3.5, 16.19], [1.24, 5.25, 17.42], [-0.0, 3.5, 18.66], [1.24, 8.76, 7.52], [-0.0, 7.0, 8.76], [1.24, 8.76, 9.99], [-0.0, 7.0, 11.23], [1.24, 8.76, 12.47], [-0.0, 7.0, 13.71], [1.24, 8.76, 14.95], [-0.0, 7.0, 16.19], [1.24, 8.76, 17.42], [-0.0, 7.0, 18.66], [3.71, 5.25, 7.52], [2.48, 3.5, 8.76], [-1.24, 1.75, 9.99], [2.48, 3.5, 11.23], [-1.24, 1.75, 12.47], [2.48, 3.5, 13.71], [3.71, 5.25, 14.95], [2.48, 3.5, 16.19], [3.71, 5.25, 17.42], [2.48, 3.5, 18.66], [0.48, 4.87, 30.88], [-0.81, 9.34, 30.15], [-0.92, 6.87, 29.54], [2.76, 4.29, 29.54], [1.36, 6.27, 28.61], [1.91, 2.85, 27.67], [-1.6, 7.83, 27.32], [1.43, 6.16, 26.13], [1.28, 3.75, 25.41], [0.05, 8.12, 25.41], [3.62, 3.07, 24.6], [-0.84, 6.72, 23.46], [0.53, 4.65, 23.25], [3.64, 2.93, 22.09], [-1.47, 7.52, 21.19], [2.2, 4.95, 21.48], [1.09, 7.03, 20.63], [1.56, 1.76, 19.74], [-2.0, 3.12, 30.88], [-3.28, 7.58, 30.15], [-3.4, 5.12, 29.54], [0.28, 2.54, 29.54], [-1.12, 4.51, 28.61], [-0.56, 1.1, 27.67], [-4.08, 6.08, 27.32], [-1.04, 4.41, 26.13], [-1.19, 2.0, 25.41], [-2.43, 6.37, 25.41], [1.15, 1.33, 24.72], [-3.28, 4.97, 23.44], [-1.74, 2.95, 23.15], [1.21, 1.19, 22.27], [-4.01, 5.94, 21.24], [-0.03, 3.22, 21.28], [-1.25, 5.23, 19.88], [3.74, 5.18, 19.66]], "relaxed_positions_A": [[-1.24, 5.25, 7.52], [-2.48, 3.5, 8.76], [-1.24, 5.25, 9.99], [2.48, 7.0, 11.23], [-1.24, 5.25, 12.47], [2.48, 7.01, 13.71], [-1.24, 5.25, 14.95], [-2.48, 3.51, 16.16], [-1.25, 5.21, 17.44], [2.43, 6.98, 18.66], [-1.24, 8.76, 7.52], [-2.48, 7.0, 8.76], [-1.24, 8.76, 9.99], [-2.48, 7.0, 11.23], [-1.24, 8.76, 12.47], [-2.48, 7.0, 13.72], [-1.25, 8.74, 14.97], [-2.5, 6.97, 16.22], [-1.27, 8.74, 17.47], [-2.52, 6.85, 18.69], [1.24, 1.75, 7.52], [0.0, 0.0, 8.76], [1.24, 1.75, 9.99], [0.0, 0.0, 11.23], [1.24, 1.75, 12.47], [-0.0, -0.01, 13.72], [1.23, 1.73, 14.95], [-0.01, -0.02, 16.19], [1.24, 1.75, 17.38], [0.04, -0.08, 18.62], [1.24, 5.25, 7.52], [0.0, 3.5, 8.76], [1.24, 5.25, 9.99], [0.0, 3.5, 11.23], [1.24, 5.25, 12.47], [0.0, 3.5, 13.71], [1.24, 5.26, 14.94], [0.01, 3.51, 16.17], [1.22, 5.29, 17.39], [0.02, 3.56, 18.64], [1.24, 8.76, 7.52], [0.0, 7.0, 8.76], [1.24, 8.76, 9.99], [0.0, 7.0, 11.23], [1.24, 8.76, 12.47], [-0.01, 7.01, 13.71], [1.23, 8.75, 14.96], [-0.03, 7.0, 16.16], [1.19, 8.68, 17.43], [-0.07, 6.97, 18.64], [3.71, 5.25, 7.52], [2.48, 3.5, 8.76], [-1.24, 1.75, 9.99], [2.48, 3.5, 11.23], [-1.24, 1.75, 12.47], [2.47, 3.5, 13.71], [3.72, 5.25, 14.93], [2.47, 3.51, 16.16], [3.72, 5.29, 17.32], [2.47, 3.59, 18.54], [0.48, 4.91, 30.93], [-0.8, 9.37, 30.2], [-0.92, 6.9, 29.59], [2.76, 4.32, 29.59], [1.36, 6.3, 28.66], [1.91, 2.89, 27.72], [-1.6, 7.87, 27.37], [1.44, 6.19, 26.18], [1.29, 3.78, 25.46], [0.05, 8.16, 25.45], [3.62, 3.11, 24.61], [-0.83, 6.75, 23.51], [0.54, 4.67, 23.26], [3.73, 2.99, 22.11], [-1.44, 7.6, 21.23], [2.21, 4.98, 21.5], [1.05, 7.03, 20.7], [1.66, 1.82, 19.79], [-2.0, 3.16, 30.93], [-3.28, 7.62, 30.2], [-3.4, 5.15, 29.59], [0.28, 2.57, 29.59], [-1.12, 4.55, 28.66], [-0.56, 1.14, 27.72], [-4.08, 6.11, 27.37], [-1.04, 4.44, 26.18], [-1.19, 2.03, 25.46], [-2.43, 6.41, 25.45], [1.15, 1.37, 24.75], [-3.26, 4.99, 23.5], [-1.75, 2.96, 23.18], [1.23, 1.22, 22.3], [-3.89, 5.95, 21.27], [-0.04, 3.23, 21.3], [-1.33, 5.21, 20.12], [3.82, 5.14, 19.7]], "largest_force_eV_per_A": 0.061}, "notes_on_the_results": {"warnings": ["The joined cell has rearranged, moving an atom of Ge in PtGe₂ by 1.7 Å, and another search could end elsewhere."]}, "run_times": ["structure search with the learned potential PET-MAD and D3 (96 atoms): 182 s on 16 vCPUs (AMD EPYC).", "r²SCAN+rVV10 relaxation of a slab in our DFT code, 3 runs (36 to 96 atoms): 71 to 2,535 s each on 16 vCPUs (Intel Xeon).", "r²SCAN+rVV10 single point of a slab in our DFT code (96 atoms): 707 s on 60 vCPUs (Intel Xeon).", "r²SCAN+rVV10 single point of a slab in our DFT code, 2 runs (36 to 60 atoms): 53 to 111 s each on 16 vCPUs (AMD EPYC, Intel Xeon)."]}